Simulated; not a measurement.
{"formula": "IrBrCl6", "space_group": "C2/c", "property": "Bader charges", "method": {"name": "r²SCAN+rVV10, with Bader's analysis of the density", "program": "our DFT code", "known_error": "In our tests on over 100 crystals, our DFT code's and VASP's mean charges of an element differed by 0.01 e in the median, and by about 0.3 e at most, in perchlorates, where our DFT code's match a calculation with all the electrons."}, "notes": ["Sites are numbered by element in the order of the structure's list, and are given only where an element's atoms differ by 0.05 e or more.", "A Bader charge is not an oxidation state: in a salt it's usually smaller, and in an alloy it also counts how the atoms share the space.", "Our own script averages the atoms' charges, and gives any maximum of the density on a bond between two like atoms of a non-metal or metalloid to those atoms.", "The values leave out spin–orbit coupling.", "The remaining notes are on the crystal's structure and ground state.", "Without a U, the gap in r²SCAN+rVV10 of a compound with moments on an open d shell can be several times too narrow.", "The magnetic orders were compared without spin–orbit coupling, which is strong on Ir, and can change which is lowest.", "r²SCAN+rVV10 can choose the wrong magnetic order, or give one to a crystal that really has none."], "caution": "The crystal's structure or ground state is in some doubt; see the notes after the results.", "values": {"mean_charges_e": {"Ir": 1.35, "Br": 0.27, "Cl": -0.27}, "charges_of_unlike_sites_e": {"Cl1": -0.28, "Cl2": -0.33, "Cl3": -0.19}, "mean_basin_volumes_Å3": {"Ir": 13.5, "Br": 29.6, "Cl": 26.8}}, "structure": {"cell": {"a": 10.433, "b": 6.563, "c": 12.707, "beta": 110.27}, "sites": [["Ir", "4c", 0.25, 0.25, 0], ["Br", "4e", 0, 0.4576, 0.25], ["Cl", "8f", 0.0292, 0.2503, -0.0065], ["Cl", "8f", 0.187, 0.0678, 0.8355], ["Cl", "8f", 0.2145, 0.5549, 0.9007]], "relaxed_in": "r²SCAN+rVV10", "starting_structure": "a calculated one from the Alexandria database"}, "ground_state": {"method": "r²SCAN+rVV10", "program": "our DFT code", "energy_above_hull_meV_per_atom": 26, "magnetic_order": "antiferromagnetic"}, "notes_on_the_results": {"notes": ["The remaining notes are on the crystal's structure and ground state.", "The crystal's relaxation moved far from the starting structure.", "The ground state's band edges weren't searched for again with spin–orbit coupling, so its gap with that may be too wide."]}, "run_times": {"this_property": ["Our DFT code, r²SCAN+rVV10 single point with Bader charges (32 atoms, 120 k-points, spin-polarised): 1.7 min on 16 vCPUs (Intel Xeon)."]}}